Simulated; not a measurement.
{"formula": "La4CoNi2", "space_group": "C2/m", "property": "magnetic ground state among collinear orders", "method": {"name": "r²SCAN", "program": "dft", "known_error": "On metals of V to Ni other than oxides and halides in our tests, it told rightly whether a magnet has a net moment or is an antiferromagnet in 82 of 96, made strong magnets' net moments 14% too large on average, and gave moments to 13 of 22 that have no magnetic order. Its competing phases and elements may have used any of our builds. Put on one zero, their energies agreed within 0.13 meV per atom in nine of ten, but about one magnetic run in fifty ended in another state."}, "notes": ["The moments are spins alone, and a site's is that within a sphere whose radius is about 0.4 of its atom's shortest bond.", "r²SCAN puts the magnetic metals Cr, Fe and Co too low in energy beside many of their compounds, so one that has been made can seem unstable, most of all where that element is among its competing phases.", "Plain r²SCAN's moments in the antiferromagnetic metals that we tested were about right where the measured ones are large, but 1 to 2 μB too high where those are about 2 μB or less. Plain r²SCAN also gives moments, small or large, to many metals that have no magnetic order."], "caution": "Some of these results are doubtful; see the notes after them.", "values": {"magnetic_order": "antiferromagnetic", "kind_of_order_is_decided_in_this_method": false, "net_moment_μB_per_formula_unit": 0.0, "site_moments_μB": {"Co": [0.39, -0.39]}, "list_of_orders": [{"order": "the ground state's order (spins opposed in all of the Co–Co pairs at 4.24 Å and half at 7.15 Å)", "energy_meV_per_magnetic_atom": -0.9}, {"order": "spins opposed in all of the Co–Co pairs at 4.24 Å and all at 7.15 Å", "energy_meV_per_magnetic_atom": -0.3}, {"order": "spins opposed in all of the Co–Co pairs at 4.24 Å and none at 7.15 Å", "energy_meV_per_magnetic_atom": -0.1}, {"order": "no moments", "energy_meV_per_magnetic_atom": 0}]}, "structure": {"cell": {"a": 13.931, "b": 4.245, "c": 7.154, "beta": 120.71}, "sites": [["La", "4i", 0.1514, 0, 0.7792], ["La", "4i", 0.404, 0, 0.7139], ["Co", "2a", 0, 0, 0], ["Ni", "4i", 0.2073, 0, 0.2123]], "relaxed_in": "r²SCAN", "starting_structure": "a calculated one from the Alexandria database"}, "ground_state": {"method": "r²SCAN", "program": "dft", "energy_above_hull_meV_per_atom": 83}, "notes_on_the_results": {"notes": ["By their coarse meshes of k-points, the list's energies can be several meV off.", "The magnetic order is undecided, since the lowest states are too close to rank with confidence. The values are for one of them. Spins are opposed in all of the Co–Co pairs at 4.24 Å. Only some starts reach its moments, and DFT often gives such a metal moments that the real one lacks, so this one's may not be real.", "This is the lowest state found from 14 collinear starts. The list's distances and energies, per Co, are from rougher runs with fewer k-points, on the structure relaxed from parallel spins. With the full k-points, and relaxed only where that promised a gain, this state lies 0.6 meV per Co below the state without moments. Relaxing this order promised next to no gain, so its structure is the one to which the parallel start relaxed."]}}